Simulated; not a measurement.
{"formula": "GaSiSe3", "space_group": "C2/m", "property": "relaxed structure and formation energy", "method": {"name": "r²SCAN+rVV10", "program": "dft", "known_error": "On crystals of molecules or chains in our tests, it missed measured formation enthalpies by 0.07 eV per atom and volumes by 3% on average. Its competing phases and elements may have used any of our builds. Put on one zero, their energies agreed within 0.13 meV per atom in nine of ten, but about one magnetic run in fifty ended in another state."}, "notes": ["The hull is built from a list of measured and predicted phases of these elements, in the same method. Most of those were relaxed by a learned potential and then loosely by DFT, which in a few left the potential's cell as it was.", "A label such as Se1 counts that element's sites, in the structure's order.", "The formation energy is relative to α-Ga, diamond Si and trigonal Se.", "Our list of phases has no other structure of this formula, so none was compared.", "The gap in r²SCAN+rVV10 is typically 20 to 30% too narrow, by our tests."], "structure": {"cell": {"a": 14.112, "b": 3.594, "c": 9.752, "beta": 98.57}, "sites": [["Ga", "4i", 0.0775, 0, 0.4628], ["Si", "4i", 0.4118, 0, 0.2057], ["Se", "4i", 0.1332, 0, 0.9375], ["Se", "4i", 0.3232, 0, 0.3848], ["Se", "4i", 0.4253, 0, 0.7286]], "relaxed_in": "r²SCAN+rVV10", "before_relaxation": {"source": "a calculated one from the Alexandria database", "space_group": "C2/m", "cell": {"a": 15.283, "b": 3.628, "c": 10.496, "beta": 99}, "sites": [["Ga", "4i", 0.0715, 0, 0.4632], ["Si", "4i", 0.4122, 0, 0.2266], ["Se", "4i", 0.1317, 0, 0.908], ["Se", "4i", 0.3323, 0, 0.3969], ["Se", "4i", 0.4351, 0, 0.7185]]}}, "values": {"formation_energy_eV_per_atom": -0.5, "energy_above_hull_meV_per_atom": 74, "cohesive_energy_eV_per_atom": 3.69, "band_gap_eV": 1.63, "gap_is_direct": false, "least_direct_gap_eV": 1.94, "density_g_per_cm3": 4.55, "volume_Å3_per_atom": 24.45, "magnetic_order": "none", "dimensions_of_bonding": 1, "is_polar": false, "nearest_neighbours_Å": {"Si–Se": 2.29, "Ga–Ga": 2.41}, "neighbours": {"Ga": "1 Ga at 2.41 Å and 4 Se (2 at 2.59 and 2 at 2.60 Å) [GaSe₄, all to one side, with angles of 83, 87, 88 and 147°]", "Si": "4 Se (2 at 2.29 and 2 at 2.31 Å) [SiSe₄ tetrahedron, angles 102 to 115°]", "Se1": "2 Si at 2.31 Å (102° apart)", "Se2": "1 Si at 2.29 Å and 2 Ga at 2.60 Å", "Se3": "1 Si at 2.29 Å and 2 Ga at 2.59 Å"}, "shortest_distances_of_other_pairs_Å": {"Si–Si": 3.59, "Ga–Si": 3.64}, "lowest_mixture_of_other_formulas": [{"formula": "Ga2Se3", "space_group": "Cc", "share_of_atoms": 0.5, "formation_energy_eV_per_atom": -0.694, "structure_is_from": "the Materials Project"}, {"formula": "SiSe2", "space_group": "P2_1/c", "share_of_atoms": 0.45, "formation_energy_eV_per_atom": -0.504, "structure_is_by_analogy": true}, {"formula": "Si", "share_of_atoms": 0.05}], "energy_above_that_mixture_meV_per_atom": 74}, "notes_on_the_results": {"notes": ["DFT reaches this structure both by itself and after a learned potential has taken the relaxation's first steps. No distortion of lower symmetry was looked for, except any that an order of spins or orbitals brings, so the crystal may be unstable against one.", "Through its 4 Se, Ga shares edges with 2 Ga, and corners with 4 Si. Through its 4 Se, Si shares corners with 4 Ga and 2 Si (Si–Se–Si 102°).", "The strongest bonds, judged by their lengths, form chains, and the shortest contact between those is Ga–Se at 3.66 Å.", "The SiSe₂ in the mixture lies 15 meV per atom below a measured form, which is in space group Ibam (COD 2107125).", "No moments survive from a start with parallel spins.", "The band gap is indirect, from a point near k = (0, 0.16, 0) to a point near k = (0.35, 0.49, 0.06). The least direct gap lies at a point near k = (0.26, 0, −0.13). Here k is in the reciprocal axes of the conventional cell."]}, "run_times": {"relaxation_and_ground_state": ["The learned potential PET-MAD, first guess at the structure, which DFT may not use (10 atoms): 16 s on 4 vCPUs (AMD EPYC).", "r²SCAN+rVV10 single point, 2 runs (10 atoms, 40 k-points, spin-polarised): 17 to 19 s each on 4 vCPUs (AMD EPYC).", "r²SCAN+rVV10 relaxation, 2 runs (10 atoms): 10 s (180 k-points, 2 steps) and 13 s (40 k-points, 8 steps) on 16 vCPUs (AMD EPYC).", "r²SCAN+rVV10 relaxation, 3 runs (10 atoms, 24 k-points): from 7 s (2 steps) to 15 s (6 steps) on 4 vCPUs (AMD EPYC), summing to 30 s.", "r²SCAN+rVV10 single point with band energies (10 atoms, 40 k-points, bands at 90 k-points): 7 s on 16 vCPUs (AMD EPYC).", "r²SCAN+rVV10 single point with band energies, 2 runs (10 atoms, 40 k-points): 10 s (bands at 38 k-points) and 12 s (bands at 26 k-points) on 4 vCPUs (AMD EPYC).", "Together these used 15 vCPU-minutes."]}}